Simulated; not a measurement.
{"formula": "C15H5BBr2Cl4F2N2O", "space_group": "P-1", "property": "electric field gradients and quadrupole couplings", "method": {"name": "r²SCAN+rVV10", "program": "dft", "known_error": "In our tests on 74 crystals, 83 quadrupole couplings of various elements lay typically 10% from the measured ones, and within 25% four times in five, though small ones can be far off."}, "notes": ["The gradients are for atoms at rest. Vzz is the tensor's principal value of largest size. A coupling is the size of eQVzz/h, for the isotope's tabulated quadrupole moment Q (Stone, IAEA, INDC(NDS)-0833, 2021). A site's number counts its element's sites in the structure's order.", "Our tests had no ²H, and no ¹⁴N in a molecule. Where water or a CH₃, NH₃ or NH₄ group turns, a measured coupling is an average, and can be far smaller."], "caution": "Some of these results are doubtful; see the notes after them.", "values": {"sites": {"C1": {"Vzz_1e21_V_per_m2": -4.18, "asymmetry": 0.73}, "C2": {"Vzz_1e21_V_per_m2": 2.62, "asymmetry": 0.06}, "C3": {"Vzz_1e21_V_per_m2": 2.99, "asymmetry": 0.17}, "C4": {"Vzz_1e21_V_per_m2": -2.09, "asymmetry": 0.96}, "C5": {"Vzz_1e21_V_per_m2": 2.11, "asymmetry": 0.38}, "C6": {"Vzz_1e21_V_per_m2": 2.03, "asymmetry": 0.31}, "C7": {"Vzz_1e21_V_per_m2": 3.3, "asymmetry": 0.1}, "C8": {"Vzz_1e21_V_per_m2": 2.36, "asymmetry": 0.35}, "C9": {"Vzz_1e21_V_per_m2": -3.16, "asymmetry": 0.34}, "C10": {"Vzz_1e21_V_per_m2": 1.65, "asymmetry": 0.62}, "C11": {"Vzz_1e21_V_per_m2": 1.66, "asymmetry": 0.56}, "C12": {"Vzz_1e21_V_per_m2": -2.01, "asymmetry": 1.0}, "C13": {"Vzz_1e21_V_per_m2": 1.96, "asymmetry": 0.77}, "C14": {"Vzz_1e21_V_per_m2": 1.8, "asymmetry": 0.83}, "C15": {"Vzz_1e21_V_per_m2": 2.66, "asymmetry": 0.26}, "H1": {"Vzz_1e21_V_per_m2": 2.91, "asymmetry": 0.06, "isotope": "2H", "quadrupole_coupling_size_MHz": 0.201, "highest_NQR_line_MHz": 0.154}, "H2": {"Vzz_1e21_V_per_m2": 2.89, "asymmetry": 0.06, "isotope": "2H", "quadrupole_coupling_size_MHz": 0.2, "highest_NQR_line_MHz": 0.153}, "H3": {"Vzz_1e21_V_per_m2": 2.92, "asymmetry": 0.07, "isotope": "2H", "quadrupole_coupling_size_MHz": 0.202, "highest_NQR_line_MHz": 0.155}, "H4": {"Vzz_1e21_V_per_m2": 2.86, "asymmetry": 0.09, "isotope": "2H", "quadrupole_coupling_size_MHz": 0.198, "highest_NQR_line_MHz": 0.153}, "H5": {"Vzz_1e21_V_per_m2": 2.83, "asymmetry": 0.06, "isotope": "2H", "quadrupole_coupling_size_MHz": 0.196, "highest_NQR_line_MHz": 0.15}, "B": {"Vzz_1e21_V_per_m2": -0.189, "asymmetry": 0.69, "isotope": "11B", "quadrupole_coupling_size_MHz": 0.186, "highest_NQR_line_MHz": 0.1}, "O": {"Vzz_1e21_V_per_m2": 18.4, "asymmetry": 0.91, "isotope": "17O", "quadrupole_coupling_size_MHz": 11.4, "highest_NQR_line_MHz": 3.05}, "N1": {"Vzz_1e21_V_per_m2": 4.82, "asymmetry": 0.66, "isotope": "14N", "quadrupole_coupling_size_MHz": 2.38, "highest_NQR_line_MHz": 2.18}, "N2": {"Vzz_1e21_V_per_m2": 4.79, "asymmetry": 0.68, "isotope": "14N", "quadrupole_coupling_size_MHz": 2.37, "highest_NQR_line_MHz": 2.18}, "Br1": {"Vzz_1e21_V_per_m2": 81.6, "asymmetry": 0.18, "isotope": "79Br", "quadrupole_coupling_size_MHz": 609, "highest_NQR_line_MHz": 306}, "Br2": {"Vzz_1e21_V_per_m2": 82.2, "asymmetry": 0.16, "isotope": "79Br", "quadrupole_coupling_size_MHz": 613, "highest_NQR_line_MHz": 308}, "Cl1": {"Vzz_1e21_V_per_m2": 37.9, "asymmetry": 0.08, "Vzz_axis": "towards a neighbouring C", "isotope": "35Cl", "quadrupole_coupling_size_MHz": 74.8, "highest_NQR_line_MHz": 37.4}, "Cl2": {"Vzz_1e21_V_per_m2": 37.2, "asymmetry": 0.2, "Vzz_axis": "towards a neighbouring C", "isotope": "35Cl", "quadrupole_coupling_size_MHz": 73.5, "highest_NQR_line_MHz": 37.0}, "Cl3": {"Vzz_1e21_V_per_m2": 37.6, "asymmetry": 0.08, "Vzz_axis": "towards a neighbouring C", "isotope": "35Cl", "quadrupole_coupling_size_MHz": 74.3, "highest_NQR_line_MHz": 37.2}, "Cl4": {"Vzz_1e21_V_per_m2": 36.9, "asymmetry": 0.19, "Vzz_axis": "towards a neighbouring C", "isotope": "35Cl", "quadrupole_coupling_size_MHz": 73.0, "highest_NQR_line_MHz": 36.7}, "F1": {"Vzz_1e21_V_per_m2": 15.1, "asymmetry": 0.07}, "F2": {"Vzz_1e21_V_per_m2": 14.9, "asymmetry": 0.03}}}, "structure": {"cell": {"a": 9.891, "b": 10.263, "c": 10.755, "alpha": 115.79, "beta": 111.36, "gamma": 93.4}, "sites": [["C", "2i", 0.024, 0.1357, 0.3129], ["C", "2i", 0.0679, 0.8255, 0.9402], ["C", "2i", 0.0795, 0.1708, 0.1303], ["C", "2i", 0.1185, 0.8135, 0.3563], ["C", "2i", 0.124, 0.8615, 0.7555], ["C", "2i", 0.127, 0.1504, 0.2577], ["C", "2i", 0.1697, 0.8424, 0.8834], ["C", "2i", 0.1932, 0.7072, 0.3715], ["C", "2i", 0.1983, 0.1002, 0.5106], ["C", "2i", 0.2153, 0.956, 0.4745], ["C", "2i", 0.3158, 0.2278, 0.6253], ["C", "2i", 0.3272, 0.3828, 0.6806], ["C", "2i", 0.3337, 0.7869, 0.4981], ["C", "2i", 0.456, 0.6504, 0.1873], ["C", "2i", 0.4718, 0.459, 0.7971], ["H", "2i", 0.1047, 0.8145, 0.0422], ["H", "2i", 0.158, 0.1794, 0.0838], ["H", "2i", 0.202, 0.8771, 0.7108], ["H", "2i", 0.2401, 0.1416, 0.3093], ["H", "2i", 0.2857, 0.8429, 0.9399], ["B", "2i", 0.4818, 0.0622, 0.7068], ["O", "2i", 0.0608, 0.114, 0.4392], ["N", "2i", 0.3478, 0.935, 0.5594], ["N", "2i", 0.4523, 0.2117, 0.7098], ["Br", "2i", 0.0707, 0.2329, 0.7981], ["Br", "2i", 0.1822, 0.4769, 0.6216], ["Cl", "2i", 0.1314, 0.5183, 0.2634], ["Cl", "2i", 0.2828, 0.6177, 0.054], ["Cl", "2i", 0.4518, 0.3531, 0.0959], ["Cl", "2i", 0.4668, 0.71, 0.5686], ["F", "2i", 0.3841, 0.9548, 0.3018], ["F", "2i", 0.4803, 0.0612, 0.8343]], "relaxed_in": "r²SCAN+rVV10", "starting_structure": "a measured one from the Crystallography Open Database"}, "ground_state": {"method": "r²SCAN+rVV10", "program": "dft", "energy_above_hull_meV_per_atom": 270, "magnetic_order": "none"}, "notes_on_the_results": {"notes": ["By Löwdin's projections, Cl1's p orbital along the axis of Vzz holds 1.22 electrons, and the two across it 1.93 each on average; Cl2's p orbital along the axis of Vzz holds 1.23 electrons, and the two across it 1.90 each on average; Cl3's p orbital along the axis of Vzz holds 1.23 electrons, and the two across it 1.93 each on average. These counts move charge from anions to cations, so they compare only between sites with like neighbours, and to about 0.03 electron. In our tests such counts followed large changes of a gradient, but not always those of about 10%.", "Where the asymmetry is near 1, Vzz's sign and axis say little.", "The remaining notes are on the crystal's structure and ground state.", "In our tests on crystals of molecules, so narrow a gap in r²SCAN+rVV10 was typically 25 to 40% narrower than HSE06's, which may itself be too narrow."]}, "run_times": {"this_property": ["r²SCAN+rVV10 single point with electric field gradients (64 atoms, 48 k-points): 66 s on 16 vCPUs (Intel Xeon).", "r²SCAN+rVV10 single point (64 atoms, 48 k-points): 38 s on 16 vCPUs (AMD EPYC).", "Together these used 28 vCPU-minutes."]}}